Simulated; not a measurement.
{"formula": "MgIrIn4", "space_group": "I4/mcm", "property": "plasma frequency and Fermi velocity", "method": {"name": "r²SCAN", "program": "The DFT code and BoltzTraP2 26.3.1", "known_error": "In our tests on 28 metals, its plasma frequencies missed the measured ones by 13% in the median and were mostly too high, most of all in the magnets Fe and FeSn, at 1.7 and 2.6 times the measured."}, "notes": ["BoltzTraP2 interpolated the bands from 1330 irreducible k-points. The sums over the Fermi surface are at 300 K, without spin–orbit coupling. The plasma frequency is Drude's, unscreened. All electrons are taken to have one mean free path λ, which isn't calculated. Correlations that make electrons heavier are left out."], "caution": "The crystal's structure or ground state is in some doubt; see the notes after the results.", "structure": {"cell": {"a": 6.954, "c": 10.753}, "sites": [["Mg", "4c", 0, 0, 0], ["Ir", "4a", 0, 0, 0.25], ["In", "16l", 0.1564, 0.6564, 0.1432]], "relaxed_in": "r²SCAN", "starting_structure": "a calculated one from the Open Quantum Materials Database"}, "values": {"plasma_frequency_eV": 3.9, "rms_fermi_velocity_1e5_m_per_s": 5.53, "resistivity_times_mean_free_path_1e-16_ohm_m2": 19.4, "lowest_plasma_frequency_eV": 3.69, "highest_plasma_frequency_eV": 4.29, "resistivity_times_mean_free_path_along_best_axis_1e-16_ohm_m2": 16.8, "resistivity_times_mean_free_path_along_worst_axis_1e-16_ohm_m2": 21.1}, "ground_state": {"method": "r²SCAN", "program": "dft", "energy_above_hull_meV_per_atom": 0, "magnetic_order": "none"}, "notes_on_the_results": {"notes": ["The plasma frequency is 3.69 eV in the ab plane and 4.29 along c, with a root mean square of 3.90. On their own k-mesh, these sums have 0.41 states per eV and atom at the Fermi level.", "The resistivity times λ is 21.1 × 10⁻¹⁶ Ω m² in the ab plane and 16.8 along c, with a harmonic mean of 19.4.", "The remaining notes are on the crystal's structure and ground state.", "Learned potentials relaxed some other structures of this formula and put them higher, and DFT didn't calculate them, so one may still be lower."]}, "run_times": {"this_property": ["r²SCAN single point with band energies (12 atoms, 200 k-points, bands at 40 k-points): 21 s on 4 vCPUs (AMD EPYC).", "r²SCAN single point with band energies, 8 runs (12 atoms, 200 k-points): from 12 s (bands at 84 k-points) to 49 s (bands at 1,330 k-points) on 16 vCPUs (AMD EPYC), summing to 3.5 min.", "BoltzTraP2, band interpolation and Boltzmann transport, 5 runs (12 atoms): from 4 s (4 bands, 40 irreducible k-points) to 16 s (5 bands, 1,330 irreducible k-points) on 4 vCPUs (AMD EPYC), summing to 39 s.", "Together these used 60 vCPU-minutes."]}}